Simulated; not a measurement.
{"formula": "HgZn2Te3", "space_group": "Cc", "property": "point defect", "of": {"defect": "Te on Hg's site"}, "method": {"name": "r²SCAN+rVV10 supercell at one k-point, searched from several starting structures in PBEsol, corrected for its size, and set against HSE06's band edges", "program": "VASP 6.6.1, with our DFT code for the band edges and the permittivity, and pydefect 0.10.1 for the correction"}, "notes": ["Charges from +4 to −2 were calculated, in a supercell of 48 atoms whose images lie 11.6 Å apart. There, at one mean-value k-point, away from Γ, VASP relaxed 30 defect structures with PBEsol, and then, with r²SCAN+rVV10, the best at each charge that the defect held. A relaxation stops, often at its first step in the second functional, once it is predicted to gain under 4 meV more in the first or 8 meV in the second, and that gain is counted. One that runs out of steps may have up to 50 meV left. The size correction (after Kumagai and Oba) uses a static permittivity of 13.3 to 13.6 by axis.", "The remaining notes are on the crystal's structure and ground state.", "Without spin–orbit coupling, a narrow gap in r²SCAN+rVV10 of a compound of Sb, Te, Hg or Tl can be too wide as well as too narrow.", "With spin–orbit coupling a gap in r²SCAN+rVV10 is usually too narrow, so it needn't be nearer the real one than the gap without."], "caution": "Some of these results are doubtful; see the notes after them.", "structure": {"cell": {"a": 7.609, "b": 13.22, "c": 7.603, "beta": 109.23}, "sites": [["Hg", "4a", 0, 0.0868, 0], ["Zn", "4a", 0.0021, 0.2538, 0.5027], ["Zn", "4a", 0.0018, 0.417, 0.0013], ["Te", "4a", 0.1088, 0.418, 0.3689], ["Te", "4a", 0.1344, 0.2604, 0.871], ["Te", "4a", 0.1372, 0.0925, 0.3911]], "relaxed_in": "r²SCAN+rVV10", "starting_structure": "a calculated one from the Alexandria database"}, "values": {"host_band_gap_eV": 1.44, "stable_charges": [2, 1, 0, -1, -2], "transition_levels": [{"charges": "+2/+1", "above_valence_band_eV": 0.08, "below_conduction_band_eV": 1.36}, {"charges": "+1/0", "above_valence_band_eV": 0.4, "below_conduction_band_eV": 1.04}, {"charges": "0/-1", "above_valence_band_eV": 1.09, "below_conduction_band_eV": 0.35}, {"charges": "-1/-2", "above_valence_band_eV": 1.15, "below_conduction_band_eV": 0.29}], "formation_energy_with_fermi_level_at_valence_band_top_eV": {"+2": 1.31, "+1": 1.39, "0": 1.79, "-1": 2.88, "-2": 4.03}, "formation_energy_with_fermi_level_in_mid_gap_eV": 1.79, "growth_for_these_energies": {"favours_the_defect": "most", "chemical_potentials_from_elements_at_0_K_eV": {"Te": 0.0, "Hg": -0.32}, "in_equilibrium_with": ["elemental Te", "solid HgTe from the Materials Project"]}, "opposite_growth": {"chemical_potentials_from_elements_at_0_K_eV": {"Te": -0.32, "Hg": 0.0}, "in_equilibrium_with": ["elemental Hg", "solid HgTe from the Materials Project"], "adds_to_formation_energy_eV": 0.65}, "unpaired_electrons": {"+2": 0, "+1": 1, "0": 0, "-1": 1, "-2": 0}, "capture_of_a_carrier": {"charge_before": 1, "captures": "electron", "zero_phonon_line_eV": 1.04, "relaxation_energy_eV": 0.34, "mean_phonon_energy_meV": 15, "huang_rhys_factor": 23.0, "classical_barrier_to_nonradiative_capture_eV": 0.35, "emission_peak_if_radiative_eV": 0.7, "emission_width_at_300_K_eV": 0.32}}, "ground_state": {"method": "r²SCAN+rVV10", "program": "our DFT code", "energy_above_hull_meV_per_atom": 4, "magnetic_order": "none"}, "notes_on_the_results": {"notes": ["Aligned by the mean electrostatic potential, HSE06's valence-band top lies 0.23 eV below r²SCAN+rVV10's, and its conduction-band bottom 0.24 eV above r²SCAN+rVV10's, whose gap is 0.97 eV with the supercell's settings. These values leave out spin–orbit coupling, which narrows the ground state's gap by 0.26 eV. Unless it is said below, a deep level stays put while those edges move, so its depth changes by that edge's shift.", "At a charge of +2, it has 4 Te at 2.91 to 3.04 Å, where Hg had 4 Te at 2.81 Å. At a charge of +1, with one unpaired electron and 82% of the atoms' spin on two Te, it has 4 Te at 2.91 to 3.38 Å, where Hg had 4 Te at 2.81 Å, and lies 0.7 Å off the site. At a charge of 0, it has 3 Te at 2.88 to 2.94 Å, where Hg had 4 Te at 2.81 Å (of which 1 Te is now 3.68 Å away), and lies 1.1 Å off the site. At a charge of −1, with one unpaired electron and 49% of the atoms' spin on one Te, it has 1 Zn at 2.77 Å and 3 Te at 2.78 to 3.29 Å, where Hg had 4 Te at 2.81 Å (of which 1 Te is now 3.67 Å away), and lies 1.3 Å off the site, and one Te atom has moved 1.0 Å away from the defect's site. At a charge of −2, it has 1 Zn at 2.64 Å and 2 Te at 2.77 to 3.08 Å, where Hg had 4 Te at 2.81 Å (of which 2 Te are now 3.66 to 3.69 Å away), and lies 1.6 Å off the site, and one Te atom has moved 1.1 Å away from the defect's site.", "These energies put the crystal 4 meV per atom above its competing phases of other formulas, which is within the functional's error, so it is taken as level with them, which narrows the chemical potentials' range or fixes them.", "At a charge of +1 the defect can capture an electron from the conduction-band bottom, which frees 1.04 eV. The atoms then move, by 5.6 amu^½ Å in mass-weighted distance, and give 0.34 eV to phonons, so the emission peaks at 0.70 eV. Of that relaxation, 0.06 eV is the correction for the cell's size, mostly for the ions' polarisation beyond it. The motion and its forces are only those within the cell. By the forces that set off that motion, the phonons' mean energy is 15 meV, and so the Huang–Rhys factor is 23. That makes the band 0.17 eV wide at half its height in the cold, and 0.32 eV at 300 K. The two states' parabolas cross 0.35 eV up, which is the classical barrier to capture without light. Any error in HSE06's gap passes into these energies. Stiff modes rule the phonons' mean energy, so the Huang–Rhys factor is a lower bound. In our tests in GaN, this method's emission peaks were 0.15 to 0.9 eV too low.", "That near the valence-band top, and at so high a charge, (+2/+1) may not lie in the gap at all, given the error of the correction for the cell's size. That near the conduction-band bottom, and at so high a charge, (−1/−2) may not lie in the gap at all, given the error of the correction for the cell's size.", "The level (+2/+1) lies inside r²SCAN's own valence band, and would leave the gap if it moved with that edge to HSE06's. The charge −1 is stable by only 0.03 eV, which is within this method's error, so it may not be stable at all. Only the nearest neighbours are listed, so longer bonds may be left out."], "on_the_method": {"known_error": "This sort of defect wasn't checked systematically, but donors' levels deeper than 0.1 eV were 0.4 eV from measured ones on average, and anion vacancies' 0.6 eV; formation energies were 0.5 eV off for Schottky and Frenkel pairs, nearly all in halides, and a like calculation of neutral oxygen vacancies was 0.8 eV off."}}, "run_times": {"this_property": ["Our DFT code, r²SCAN single point, 2 runs (12 atoms): 9 s (3×3×3 k-mesh) and 48 s (5×5×5 k-mesh) on 4 vCPUs.", "Our DFT code, r²SCAN single point with band energies (12 atoms, 4×4×4 k-mesh, bands at 94 k-points): 43 s on 4 vCPUs (Intel Xeon 6975P-C).", "Our DFT code, r²SCAN single point with band energies (12 atoms, 4×4×4 k-mesh, bands at 5 k-points): 3 s on one H100 GPU.", "Our DFT code, HSE06 single point (12 atoms, 36 k-points): 3.5 min on 16 vCPUs (Intel Xeon).", "Our DFT code, r²SCAN single point with band energies (12 atoms, 4×4×4 k-mesh, bands at 4 k-points): 14 s on 4 vCPUs (AMD EPYC 9R45).", "Our DFT code, r²SCAN DFPT Γ-point phonons, permittivity and Born charges with their ground state (12 atoms, 4×4×4 k-mesh, further k-points of its own for the field's response): 18 min on 4 vCPUs (Intel Xeon 6975P-C).", "pydefect, finite-size charge corrections, 28 runs: 2 to 3 s each on 4 vCPUs, summing to 60 s.", "Its runs, timed or not, include those on the perfect crystal, and any on an element, but not those behind its hull of competing phases."]}}